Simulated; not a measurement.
{"formula": "Pt5ZnAs", "space_group": "P4/mmm", "property": "optical response and colour of a metal", "method": {"name": "r²SCAN", "program": "dft", "known_error": "In our tests on 21 metals, its reflectance near 633 nm missed the measured one by 4 percentage points in the median, but by 19 to 28 in copper, TiN and AuAl₂, and in an earlier test by 38 in VN."}, "notes": ["The spectrum is that of independent particles, without local fields or spin–orbit coupling. The free electrons' damping isn't calculated, but taken as 0.1 eV. The transitions between bands are smeared by 0.1 eV, and their lifetimes, which would smooth peaks and dips, are left out.", "A reflectance is a flat surface's at normal incidence, and the colour is that of its mirror reflection in daylight. They and ε are means over polarisations. The film is free-standing and has that mean ε, and the sunlight is AM1.5G. The sphere is far smaller than the wavelength, and a value for a range is a mean over photon energy.", "The lowest plasmon is taken as the first energy at which ε₁ rises through zero with an ε₂ under 2, or under 5 if that zero is sharp. The strongest peak of energy loss can lie far higher. Over 8 eV ε₁ often grazes zero, so the plasmon can be many eV wide, and another zero could have counted. Its energy hasn't been tested against measurement."], "structure": {"cell": {"a": 3.924, "c": 7.121}, "sites": [["Pt", "1a", 0, 0, 0], ["Pt", "4i", 0, 0.5, 0.2762], ["Zn", "1c", 0.5, 0.5, 0], ["As", "1b", 0, 0, 0.5]], "relaxed_in": "r²SCAN", "starting_structure": "a calculated one from the Materials Project"}, "values": {"unscreened_plasma_energy_of_free_electrons_eV": 4.31, "polarisation_of_plasmon_and_onset": "none, as they are those of the mean ε", "lowest_plasmon_eV": 21.39, "interband_onset_eV": null, "reflectance_percent": {"450 nm": 66, "550 nm": 67, "633 nm": 68, "650 nm": 67}, "permittivity_at_633_nm": {"ε1": -9.6, "ε2": 40}, "interband_ε2": {"0.5 eV": 29, "0.75 eV": 22, "1 eV": 35, "1.25 eV": 48, "1.5 eV": 51, "2 eV": 37, "3 eV": 13, "5 eV": 6.4}, "plasmonic_quality_−ε1/ε2_at_633_nm": 0.24, "colour_CIELAB": {"L*": 86, "a*": 0, "b*": 1, "C*": 2}, "sunlight_absorbed_by_an_opaque_piece_percent": 35, "daylight_through_a_10_nm_film_percent": 13, "width_of_hyperbolic_range_eV": 0.0, "absorption_of_a_small_sphere_in_water_um2_per_um3": {"400 to 700 nm": 11, "700 to 1350 nm": 2.6}, "mean_interband_ε2_from_800_to_2500_nm": 38}, "ground_state": {"method": "r²SCAN", "program": "dft", "energy_above_hull_meV_per_atom": 0, "magnetic_order": "none"}, "notes_on_the_results": {"notes": ["The free electrons' plasma energy is 4.31 eV (4.3 across c and 4.4 along c). The mean ε₁ first rises through zero at 0.69 eV, but with an ε₂ of 28 that is too damped to count as a plasmon. The lowest zero that is sharp, or has little loss, is the plasmon at 21.39 eV.", "Up to 8 eV, the mean ε₂ of the transitions between bands has a local peak of 55 at 1.4 eV. It is already over 1 at 0.3 eV, the lowest energy that is looked at, so no onset is given. A clear window, in which it stays under 1 just above the plasmon, is looked for only where the plasmon lies under 5 eV.", "At 633 nm, depending on the polarisation, it reflects 65% across c and 75% along c, a contrast of 10 points.", "The absorption of a small sphere of it in water has no strong, clear peak between 0.5 and 5 eV, but rises to 70 μm² per μm³ by 5 eV. The sphere's plasmon needs ε₁ near −3.5 and a small ε₂.", "From 5.21 eV to 5.66 eV, ε₁ is negative for one polarisation and positive for another, and that is the widest of several such stretches. But to count as hyperbolic it has to be larger in size than ε₂ in both, and no such range is 0.05 eV wide. Within that stretch it comes nearest at 5.53 eV, where ε is −0.32 + 6.1i across c and 0.31 + 5.8i along c."]}, "run_times": {"this_property": ["r²SCAN single point with independent-particle optics (7 atoms, 512 k-points, 59 empty bands): 5.6 min on 4 vCPUs (AMD EPYC)."]}}